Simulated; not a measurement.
{"formula": "Ca3Cr2Si3O12", "space_group": "Ia-3d", "property": "dielectric response", "method": {"name": "r²SCAN+U (U = 1 eV on Cr) finite displacements for the vibrations and the Born charges, by forces and Berry phases, and HSE06 perturbation theory for the electronic permittivity, at 0 K, in its magnetic order", "program": "dft", "known_error": "In our tests of this method on magnetic insulators in which HSE06 gave a value, most of them with a U, the electronic permittivity was typically 5% from the measured one (12 crystals, whose mean errors reached 10%), and the static one typically 7% (15, many measured at room temperature, whose mean errors reached 21%)."}, "notes": ["Perturbation theory here doesn't take r²SCAN with spin, so the electronic permittivity is HSE06's, on the same structure.", "The indices and the reflectance, at normal incidence, hold well below the gap and above the vibrations, and the polarisability is by Clausius and Mossotti's relation.", "Tensors have x along a and y in the plane of a and b, and a Born tensor is that of the atom at its site's listed position, with a row for each direction of the field.", "The listed frequencies are harmonic, at Γ and transverse, with each degenerate set given once. Stability away from Γ wasn't calculated.", "The remaining notes are on the crystal's structure and ground state.", "In our tests on oxides, the gap in r²SCAN with a U missed measured ones by 0.5 eV on average, and was about as often too wide as too narrow.", "r²SCAN+U can choose the wrong magnetic order, or give one to a crystal that really has none."], "structure": {"cell": {"a": 12.008}, "sites": [["Ca", "24c", 0.125, 0, 0.25], ["Cr", "16a", 0, 0, 0], ["Si", "24d", 0.375, 0, 0.25], ["O", "96h", 0.0392, 0.0479, 0.6545]], "relaxed_in": "r²SCAN+U (U = 1 eV on Cr)", "starting_structure": "a measured one from the Crystallography Open Database"}, "values": {"static_permittivity": 8.78, "electronic_permittivity": 3.38, "ionic_permittivity": 5.4, "refractive_index": 1.84, "principal_refractive_indices": [1.839, 1.839, 1.839], "birefringence": 0.0, "reflectance_below_the_gap": 0.087, "electronic_polarisability_Å3_per_formula_unit": 22.9, "static_permittivity_tensor": [[8.78, 0, 0], [0, 8.78, 0], [0, 0, 8.78]], "electronic_permittivity_tensor": [[3.38, 0, 0], [0, 3.38, 0], [0, 0, 3.38]], "born_charges_e": [{"site": "Ca", "mean": 2.41, "tensor": [[2.51, 0, 0], [0, 2.35, 0.11], [0, 0.11, 2.35]]}, {"site": "Cr", "mean": 3.26, "tensor": [[3.26, -0.37, -0.18], [-0.18, 3.26, -0.37], [-0.37, -0.18, 3.26]]}, {"site": "Si", "mean": 3.52, "tensor": [[3.8, 0, 0], [0, 3.38, -0.46], [0, 0.46, 3.38]]}, {"site": "O", "mean": -2.03, "tensor": [[-1.87, 0.07, -0.47], [0.09, -1.54, -0.03], [-0.63, 0.16, -2.67]]}], "infrared_active_frequencies_cm-1": [142, 161, 192, 216, 254, 322, 349, 354, 382, 402, 436, 495, 534, 600, 820, 832, 883], "permittivity_that_each_adds": [0.06, 0.33, 0.41, 0.51, 0.08, 0.03, 0.0, 1.02, 0.05, 1.2, 0.42, 0.0, 0.23, 0.01, 0.61, 0.2, 0.24], "other_optical_frequencies_cm-1": [149, 164, 170, 173, 175, 176, 179, 184, 202, 225, 233, 240, 240, 254, 257, 264, 265, 277, 278, 278, 287, 296, 300, 321, 324, 326, 328, 337, 338, 353, 354, 360, 361, 366, 369, 371, 380, 380, 388, 394, 396, 416, 430, 430, 451, 451, 452, 455, 490, 491, 496, 500, 509, 518, 549, 557, 560, 566, 579, 584, 602, 610, 645, 824, 836, 841, 843, 848, 851, 853, 860, 864, 872, 872, 873, 901, 928, 931, 978, 1002], "highest_polar_longitudinal_frequency_cm-1": 991}, "measured": ["The measured refractive index is 1.865 (Huckenholz and Knittel, Contributions to Mineralogy and Petrology, 1975).", "An index that is measured with visible or near-infrared light lies above its long-wavelength limit, and the more so the nearer the light is to the gap.", "Measured: refractive index 1.87 (uvarovite, at 589 nm, cubic).", "Measured: refractive index 1.87 (uvarovite, at 589 nm, natural gem).", "Measured: refractive index 1.84 (uvarovite, at 589 nm, natural gem mineral)."], "ground_state": {"method": "r²SCAN+U", "program": "dft", "energy_above_hull_meV_per_atom": 0, "magnetic_order": "antiferromagnetic"}, "notes_on_the_results": {"notes": ["Of the 5.40 that the ions add to the mean permittivity, 1.20 comes from the vibration at 402 cm⁻¹ (kinetic energy 39% O, 33% Cr and 21% Ca), 1.02 from that at 354 cm⁻¹ (56% O and 32% Cr) and 0.61 from that at 820 cm⁻¹ (57% O and 43% Si). The lowest vibration that adds 0.1 or more is at 161 cm⁻¹ (40% O, 31% Cr, 19% Si and 10% Ca), and adds 0.33. The polar vibrations' mean frequency, weighted by what each adds and taken over inverse squares, is 307 cm⁻¹.", "The lowest optical vibration's kinetic energy is 64% Ca, 19% O and 17% Cr, and the highest one's 60% O and 40% Si.", "The structure's symmetry forbids piezoelectricity.", "For comparison, the crystal was relaxed again and calculated wholly in PBEsol, with a U of 2.8 eV on Cr. Its volume there is 0.6% smaller. That gives a mean electronic permittivity of 3.88 and a static one of 9.51, with the lowest vibration at 137 cm⁻¹. That relaxation, and any run in PBEsol with phonons or Berry phases, count in this record's times, but not in its values."]}, "run_times": {"this_property": ["r²SCAN+U finite-difference Γ-point phonons with their ground state (80 atoms, 3×3×3 k-mesh, spin-polarised): 1.7 h on 16 vCPUs (AMD EPYC).", "r²SCAN+U single point with Berry-phase polarisation, 12 runs (80 atoms, 3×3×3 k-mesh, spin-polarised): 5.9 to 27 min each on 16 vCPUs (AMD EPYC), summing to 3.5 h.", "HSE06 single point (80 atoms, 2×2×2 k-mesh, spin-polarised): 1.8 min on 16 vCPUs (AMD EPYC).", "HSE06 DFPT permittivity and Born charges with their ground state (80 atoms, 2×2×2 k-mesh, spin-polarised): 26 min on 32 vCPUs (AMD EPYC).", "PBEsol+U single point, 2 runs (80 atoms, spin-polarised): 21 s (3×3×3 k-mesh) and 30 s (4×4×4 k-mesh) on 16 vCPUs (AMD EPYC).", "PBEsol+U relaxation (80 atoms, 3×3×3 k-mesh, spin-polarised, 6 steps): 41 s on 16 vCPUs (AMD EPYC).", "PBEsol+U single point with band energies, 2 runs (80 atoms, 4×4×4 k-mesh, spin-polarised): 40 s (bands at 2 k-points) and 46 s (bands at 8 k-points) on 16 vCPUs (AMD EPYC).", "PBEsol+U DFPT Γ-point phonons, permittivity and Born charges with their ground state (80 atoms, 3×3×3 k-mesh, spin-polarised): 86 min on 32 vCPUs (AMD EPYC).", "Together these used 144 vCPU-hours."]}}